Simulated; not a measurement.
{"formula": "HfSe2", "space_group": "R-3m", "property": "large polarons", "method": {"name": "r²SCAN+rVV10, by Fröhlich's model and Feynman's solution of it, from the band masses, the Born charges and the vibrations at Γ, with the response to a field in r²SCAN", "program": "dft", "known_error": "In our tests on six simple semiconductors and halides, the electrons' coupling lay within 20% of the value that follows from measurements in five (listed by Devreese, arXiv:cond-mat/0004497) and was half of it in CuCl (whose measured phonon we took from memory), and holes, edges of d or f bands and compounds of Pb, Bi or Po weren't tested."}, "notes": ["Spin–orbit coupling is left out. Where an edge is made of the levels of Hf or Se, other than s levels, it can change that carrier's mass severalfold, and the other values change with the mass.", "Masses are in electron masses, at the polar phonons' energy from each band edge, and α is the Fröhlich coupling. The model leaves out short-range forces, which can trap a carrier whatever its α.", "Here k is in the reciprocal vectors of the cell that is given.", "The remaining notes are on the crystal's structure and ground state.", "With spin–orbit coupling a gap in r²SCAN+rVV10 is usually too narrow, so it needn't be nearer the real one than the gap without."], "caution": "Some of these results are doubtful; see the notes after them.", "values": {"electron_frohlich_coupling": 1.33, "electron_polaron_binding_meV": 31, "electron_polaron_mass_m_e": 0.55, "hole_frohlich_coupling": 1.18, "hole_polaron_binding_meV": 27, "hole_polaron_mass_m_e": 0.48, "mean_longitudinal_polar_phonon_meV": 23}, "structure": {"cell": {"a": 3.754, "c": 19.073}, "sites": [["Hf", "3a", 0, 0, 0], ["Se", "6c", 0, 0, 0.2517]], "relaxed_in": "r²SCAN+rVV10", "starting_structure": "a calculated one from the Alexandria database"}, "ground_state": {"method": "r²SCAN+rVV10", "program": "dft", "energy_above_hull_meV_per_atom": 9, "magnetic_order": "none"}, "notes_on_the_results": {"notes": ["ε∞ is 9.05 and ε₀ is 32.7, and 1/ε∞ − 1/ε₀, as a mean over directions, is 0.0760. The longitudinal polar modes that screen most lie between 19 and 28 meV.", "Electrons, at the zone-boundary point k = (0, 0.5, 1): the conductivity mass is 0.40, and α uses ⟨√m⟩² = 0.51. Summed over the polar modes, α is 1.33, and with a mean phonon of 23 meV the length √(ħ/2mω) is 18.0 Å. The polaron is bound by 31.1 meV, and its mass is 0.55. With the band's anisotropy, the coupling is taken to add to the polaron's mass as α = 1.71 would in a round band. By direction and band, the masses run from about 0.20 to 2.6 or more, so one mass stands for them only roughly.", "Holes, at Γ: the conductivity mass is 0.36, and α uses ⟨√m⟩² = 0.40, over 2 bands. Summed over the polar modes, α is 1.18, and with a mean phonon of 23 meV the length √(ħ/2mω) is 20.5 Å. The polaron is bound by 27.0 meV, and its mass is 0.48. With the band's anisotropy, the coupling is taken to add to the polaron's mass as α = 1.47 would in a round band. By direction and band, the masses run from about 0.14 to 3.0 or more, so one mass stands for them only roughly.", "With so narrow a calculated gap, ε∞ and a light band's mass can be far off, and the polarons' values with them.", "The remaining notes are on the crystal's structure and ground state.", "The crystal lies 9 meV per atom above another structure of this formula, one from the Materials Project in space group P-3m1.", "At its size, the gap in r²SCAN+rVV10 is typically 20 to 40% too narrow, by our tests, and can be under half the real one."]}, "run_times": {"this_property": ["r²SCAN+rVV10 finite-difference Γ-point phonons with their ground state (3 atoms, 196 k-points): 20 s on 4 vCPUs (AMD EPYC).", "r²SCAN DFPT permittivity and Born charges with their ground state (3 atoms, 196 k-points, 2,646-point k-mesh for the density and further k-points of its own for the field's response): 2.6 min on 4 vCPUs (AMD EPYC).", "r²SCAN+rVV10 single point with band energies, 3 runs (3 atoms, 256 k-points): from 5 s (bands at 8 k-points) to 7 s (bands at 56 k-points) on 4 vCPUs (AMD EPYC), summing to 18 s.", "Together these used 13 vCPU-minutes."]}}